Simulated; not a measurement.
{"step": "Ni(EtCp)2* → Ni(EtCp)* + (EtCp)*", "covered_by": "H*, 18 in the cell, or 11.0 a nm²", "abbreviations": {"EtCp": "ethylcyclopentadienyl, C7H9"}, "face": "NiAl(110)", "about": "Part of a network of reactions for the thermal atomic layer deposition of NiAl on itself. The slab was cut from the crystal at rev-vdW-DF2's lattice (a = 2.881 Å), and is 6.2 Å thick, with its lowest 50% of atoms held and Al and Ni outermost. In rev-vdW-DF2 it had the lowest surface energy of 8 endings of 5 low-index faces that aren't polar, each in its smallest cell, at chemical potentials midway between those of the film's equilibria with its two neighbouring solids. In rev-vdW-DF2's tests of this slab with Cl, CO and an adatom, a finer k-mesh than the energies' moved an energy of adsorption by up to 0.02 eV (1.2%), a wider cell (where the site was the same) by 0.01 eV (1.1%), and more held layers by 0.04 eV (2.9%), where the percentages are of those energies' mean size.", "method": "Plane-wave PAW DFT in our DFT code. rev-vdW-DF2 made the structures and vibrations, from starts that learned potentials proposed, and r²SCAN+rVV10, optB88-vdW and RPBE are single points on those structures. optB88-vdW is close kin to rev-vdW-DF2, so their agreement shows little. RPBE has no dispersion, so it binds large fragments too weakly, to the slab and to each other. A star marks what is adsorbed. Energies are electronic, with no zero-point energy unless they say so. PET-MAD ran with D3 dispersion. The slab is Al56Ni56, with its lowest 56 atoms held, in a cell of 1.64 nm² by 27.5 Å, with a dipole correction. Its k-mesh is 2×2 shifted for structures and 3×3 for energies, which are extrapolated from a Gaussian smearing of 0.2 eV. Each energy had a search for lower electronic states. rev-vdW-DF2's also tested for a magnet, and the other methods have spin only where it found one. In a bond or a structure the slab's atoms are marked (s) and the layer's (l), and z is from the slab's highest atom under the layer alone. Atoms count as bonded within 1.22 times the sum of their covalent radii plus 0.1 Å, and hollows of different stacking aren't told apart. Wavenumbers are with the slab held still, so by the reduced mass the stretch of a bond to one of its atoms is too low, by up to about half where that atom is much the lighter. The layer is held still too, so the stretch of a heavy atom's bond to one of its light atoms can be several times too low. The layer's copies are spectators, and whatever the equation names is added to them. Every structure has that same count, which stay whole on the slab but are arranged anew, and its energy is taken against the layer alone, as its own search arranged it, which needn't be the lowest way. What is added can squeeze the spectators into the rest of a small cell, which can cost more than on a wide face at this coverage. Only a metal atom that is added, bare or in a complex, may bond to spectators, and not if one of its ligands is their like. Any other bond to one counts as another species, and so as another step. Whether such a layer would form, or last at a process's temperature, isn't tested here. Each reactant and product is at its lowest found, in a cell of its own with the whole layer. But Ni(EtCp)2* was sought by landing the free molecule, so a lower form may lie behind a barrier. A path may pass through such a form, and the values still count from the given one.", "the_layer_alone_in_rev-vdW-DF2": {"copies_by_their_bonds": {"H to 1 Al and 2 Ni": 13, "H to 1 Al and 1 Ni": 3, "H to 2 Al and 1 Ni": 2}}, "search": "The learned potential PET-MAD began 64 scans, tried tops in 128 further arrangements of the spectators, and refined the lowest. DFT tried 2 of its lowest paths, and a lower one may exist. Moves between sites, of the spectators too, are taken to be faster than the step.", "known_errors": ["Against 15 barriers of small molecules on Ru, Rh, Ir and NiAl, derived from measurements (three are those of functionals that match molecular beams, one of them RPBE), the mean absolute error was 0.41 eV (46% of the mean size) in rev-vdW-DF2, 0.50 (55%) in r²SCAN+rVV10, 0.35 (39%) in optB88-vdW and 0.16 (18%) in RPBE. On average rev-vdW-DF2 put the 7 from the gas 0.56 eV (77%) too low, the 5 splittings on the surface 0.29 eV (31%) too low and the 3 recombinations 0.28 eV (22%) too high. In rev-vdW-DF2, 29 differences between them of over 0.2 eV (0.87 on average) were 58% off, and 86% had the right sign. So rev-vdW-DF2 missed our pass mark (0.2 eV and 25%, with differences under 50% off and 85% right in sign). RPBE met it. Trends between faces are barely tested. No measured case had a halogen, a precursor or a large ligand, or was on Mo or a silicide.", "In all 26 whole reactions that were checked against tabulated enthalpies (of metal halides, carbonyls and RuO₄), all four methods put the way from the gaseous precursor to the film too far uphill, by a mean 1.6 to 1.9 eV a molecule (47% to 57% of the mean size). Their spread doesn't show this error, and how it's shared among the steps is unknown.", "That check is of clean faces. Among spectators only two values were checked, water's binding among O on Ru and CO's barrier to burning among O on Rh (with 0.44 of a layer, against the measured 0.5), and the mean absolute error was 0.18 eV (20% of the mean size) in rev-vdW-DF2, 0.33 (37%) in r²SCAN+rVV10, 0.18 (21%) in optB88-vdW and 0.27 (30%) in RPBE. These are too few for a pass.", "A lower arrangement may exist. A fragment that is no step's reactant has seldom had such a start.", "Of 161 random states and tops on covered faces, a search twice as long from another seed found one lower by over 0.1 eV for 29 (18%), by 1.12 eV at most, and only a higher one for 25. It found one for 1 of the 2 that had none.", "In 14 random cases with no spin in the narrower cells, VASP's r²SCAN+rVV10 gave the saddles' heights over their two ends within 0.008 eV of this program's on average (1.0% of their mean size), and 0.04 eV at worst."], "outcome": "The top is a saddle that was converged on DFT's forces, with a negative curvature along its mode. DFT relaxations from its two sides gave the structures before and after it. Those could stop at 0.05 eV/Å, so either may be a shelf and no true minimum.", "top_above_the_reactants_eV": {"covered": {"rev-vdW-DF2": 0.63, "r²SCAN+rVV10": 0.88, "optB88-vdW": 0.6, "RPBE": 1.32, "range": "0.72 eV, 84% of their mean size (0.28 eV without RPBE)"}, "clean": {"rev-vdW-DF2": 0.75, "r²SCAN+rVV10": 0.88, "optB88-vdW": 0.78, "RPBE": 1.16}}, "top_above_the_free_molecule_eV": {"covered": {"rev-vdW-DF2": -0.28, "r²SCAN+rVV10": -0.02, "optB88-vdW": -0.46, "RPBE": 1.6, "range": "2.06 eV, 349% of their mean size (0.44 eV without RPBE)", "signs": "differ, but only by RPBE's"}, "clean": {"rev-vdW-DF2": -0.28, "r²SCAN+rVV10": -0.15, "optB88-vdW": -0.36, "RPBE": 1.34}}, "rise_of_the_top_from_the_clean_face_eV": {"rev-vdW-DF2": 0.01, "r²SCAN+rVV10": 0.13, "optB88-vdW": -0.1, "RPBE": 0.26, "range": "0.36 eV, 288% of their mean size (0.23 eV without RPBE)", "signs": "differ"}, "rates": {"about": "By transition-state theory, at kT/h over the highest in free energy of the top and the two sides, with no tunnelling, diffusion or count of equivalent paths. Where two fragments meet, a constant is per site, and is to be multiplied by both coverages. The adsorbate's atoms vibrate harmonically on a rigid slab, with imaginary modes and those under 50 cm⁻¹ raised to that, which understates the entropy of what is loosely bound. They leave out the layer's own vibrations and the entropy of its arrangements. The products apart have no energy here, so no rise to them is counted.", "°C": [200, 300, 400], "forward": {"rev-vdW-DF2_zero_point_change_to_the_top_eV": -0.09, "rev-vdW-DF2_prefactor_over_the_top_at_300_°C_per_s": "3.0e+11", "log10_rate_constant_per_s": {"rev-vdW-DF2": [5.7, 6.7, 7.4], "r²SCAN+rVV10": [3.0, 4.5, 5.5], "optB88-vdW": [6.0, 6.9, 7.6], "RPBE": [-1.7, 0.6, 2.2], "range": [7.7, 6.3, 5.4], "range_without_RPBE": [3.0, 2.4, 2.1]}}, "from_the_gas": {"about": "Of an ideal gas that is trapped at every collision, and then either leaves or takes this step, on 15 sites a nm². It assumes a free way to where the path begins, which may be a ready hole in the layer, so the real chance may be orders of magnitude lower.", "collisions_per_site_and_s_at_10_Pa": [5200.0, 4700.0, 4300.0], "log10_chance_per_collision_if_the_way_in_is_free": {"rev-vdW-DF2": [-4.2, -4.6, -4.9], "r²SCAN+rVV10": [-6.9, -6.9, -6.9], "optB88-vdW": [-2.2, -3.0, -3.5], "RPBE": [-24.1, -21.1, -18.9], "range": [21.9, 18.1, 15.4], "range_without_RPBE": [4.7, 3.9, 3.4]}}}, "in_rev-vdW-DF2": {"apart": {"Ni(EtCp)2*": "no bond to the slab"}, "along_the_path": {"before": {"eV_against_the_top_on_the_structures_mesh": -0.61, "parting_Ni1–C30_Å": 2.11, "bonded": "C to 1 Al"}, "top": {"eV_against_the_top_on_the_structures_mesh": 0.0, "parting_Ni1–C30_Å": 2.01, "bonded": "C to 1 Al (×2)"}, "after": {"eV_against_the_top_on_the_structures_mesh": -1.8, "parting_Ni1–C30_Å": 3.98, "bonded": "Ni to 2 Al and 1 Ni; C to 1 Al (×2); Ni to a spectator's H"}}, "at_the_top": {"bonds_to_the_slab_Å": {"C28–Al(s)": [2.52], "C32–Al(s)": [2.2]}, "own_bonds_Å": {"C2–C6": 1.53, "Ni1–C9": 2.13, "C6–C9": 1.5, "Ni1–C10": 2.12, "C9–C10": 1.43, "Ni1–C12": 2.1, "C10–C12": 1.43, "Ni1–C14": 2.11, "C12–C14": 1.43, "Ni1–C16": 2.11, "C9–C16": 1.44, "C14–C16": 1.42, "C18–C22": 1.53, "C22–C25": 1.5, "C25–C26": 1.38, "Ni1–C28": 2.04, "C26–C28": 1.45, "Ni1–C30": 2.01, "C28–C30": 1.46, "C25–C32": 1.46, "C30–C32": 1.47}, "bader_charge_e": -0.59, "bader_charges_e": {"Ni1": 0.57, "C2": 0.03, "C6": 0.07, "C9": -0.09, "C10": -0.11, "C12": -0.11, "C14": -0.1, "C16": -0.13, "C18": 0.03, "C22": 0.05, "C25": -0.02, "C26": -0.04, "C28": -0.31, "C30": -0.27, "C32": -0.42}, "work_function_eV": {"the_layer_alone": 4.53, "with_it": 4.16}, "moment_of_the_cell_μB": 0.72, "wavenumbers_cm-1": "12i 41 45 64 65 76 78 82 94 127 130 146 168 185 225 238 247 263 272 281 321 355 392 417 427 465 558 567 605 620 621 655 735 753 757 764 770 775 788 808 811 826 856 880 887 938 965 969 980 1009 1012 1029 1032 1042 1045 1054 1061 1128 1179 1183 1216 1241 1244 1265 1281 1286 1289 1322 1342 1359 1360 1366 1386 1413 1413 1438 1443 1450 1455 1460 1517 2704 2895 2897 2912 2919 2939 2941 2998 2999 3000 3007 3012 3031 3113 3123 3130 3140 3149", "to_the_nearest_spectators_Å": ["H31–H(l) 2.12", "Ni1–H(l) 2.36", "H23–H(l) 2.41"], "structure_Å": "Ni1 0.00 0.00 3.14; C2 -3.11 -2.17 3.78; H3 -2.30 -2.55 3.14; H4 -2.95 -2.54 4.80; H5 -4.06 -2.59 3.41; C6 -3.15 -0.64 3.74; H7 -3.97 -0.28 4.39; H8 -3.41 -0.30 2.72; C9 -1.88 0.03 4.16; C10 -0.86 -0.48 5.02; H11 -0.85 -1.47 5.47; C12 0.15 0.52 5.17; H13 1.07 0.41 5.76; C14 -0.23 1.67 4.42; H15 0.32 2.60 4.32; C16 -1.47 1.37 3.78; H17 -2.03 2.03 3.12; C18 5.06 -2.83 3.92; H19 4.38 -3.15 4.73; H20 6.09 -2.93 4.29; H21 4.94 -3.54 3.09; C22 4.77 -1.40 3.48; H23 5.52 -1.09 2.73; H24 4.92 -0.71 4.33; C25 3.40 -1.18 2.92; C26 2.34 -2.04 2.93; H27 2.33 -3.06 3.31; C28 1.19 -1.42 2.29; H29 0.30 -1.97 1.97; C30 1.60 -0.07 1.92; H31 0.99 0.71 1.39; C32 3.04 0.04 2.20; H33 3.46 1.01 2.49; Al(s) 1.22 -1.66 -0.21; Al(s) 3.64 -0.04 0.09; H(l) 2.36 2.10 0.57; H(l) -1.02 0.05 1.01; H(l) 4.94 -1.95 0.55"}}, "notes": ["On the clean face, the saddle's mode hardly changes the reacting Ni–C distance, so it's mainly another motion, such as a turn, a slide or an approach to the slab.", "In RPBE the reactant lies above the free molecule at this structure, so barriers and rates from that state mean little there."], "doubts": ["The barrier to getting through the layer from the gas has no estimate here, and may be what limits this step."], "run_times": ["a search for a fragment's layers with the learned potential PET-MAD (151 atoms): 2,914 s on 16 vCPUs (AMD EPYC).", "anneals by molecular dynamics, and relaxations with a learned potential, and not DFT (130 atoms): 34 s on one shared H100.", "relaxations with a learned potential, and not DFT (130 atoms): 1 s on one shared H100.", "rev-vdW-DF2 relaxation of a slab in our DFT code, 4 runs (130 atoms): 80 to 413 s each on 16 vCPUs (AMD EPYC, Intel Xeon).", "rev-vdW-DF2 single point on a slab in our DFT code, with a search for lower electronic states, 3 runs (130 atoms): 43 to 1,575 s each on 16 vCPUs (AMD EPYC, Intel Xeon).", "a search for a fragment's poses with the learned potential PET-MAD (145 atoms): 639 s on 16 vCPUs (AMD EPYC).", "a search for a step's saddles with the learned potential PET-MAD, 2 runs (145 to 163 atoms): 3,318 to 12,626 s each on 16 vCPUs (AMD EPYC, Intel Xeon).", "a search for a fragment's poses among spectators with the learned potential PET-MAD (163 atoms): 714 s on 16 vCPUs (Intel Xeon).", "rev-vdW-DF2 search for a saddle and its ends in our DFT code, with the learned potential PET-MAD choosing the steps (163 atoms): 6,241 s on 16 vCPUs (Intel Xeon).", "r²SCAN+rVV10 single point on a slab in our DFT code, with a search for lower electronic states (130 atoms): 519 s on 16 vCPUs (Intel Xeon).", "optB88-vdW single point on a slab in our DFT code, with a search for lower electronic states (130 atoms): 133 s on 16 vCPUs (Intel Xeon).", "RPBE single point on a slab in our DFT code, with a search for lower electronic states (130 atoms): 71 s on 16 vCPUs (AMD EPYC).", "rev-vdW-DF2 single point on a slab in our DFT code, with a search for lower electronic states (163 atoms): 222 s on 32 vCPUs (AMD EPYC).", "r²SCAN+rVV10 single point on a slab in our DFT code, with a search for lower electronic states (163 atoms): 827 s on 32 vCPUs (Intel Xeon).", "optB88-vdW single point on a slab in our DFT code, with a search for lower electronic states (163 atoms): 195 s on 32 vCPUs (AMD EPYC).", "RPBE single point on a slab in our DFT code, with a search for lower electronic states (163 atoms): 210 s on 32 vCPUs (AMD EPYC).", "rev-vdW-DF2 force constants of an adsorbate by finite differences in our DFT code, 6 runs (163 atoms): 1,572 to 4,293 s each on 16 vCPUs (AMD EPYC, Intel Xeon)."]}